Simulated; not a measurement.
{"formula": "Sr4Au3Bi", "space_group": "I4/mmm", "property": "Mössbauer parameters", "of": {"nucleus": "197Au"}, "method": {"name": "r²SCAN", "program": "dft", "known_error": "Those of linear gold(I) were 11 to 38% too small, and those of square-planar gold(III) up to 1.9 mm/s off, most of all where the measured one is near zero."}, "notes": ["Spin–orbit coupling is left out, which can move the gradients at and beside Au and Bi. In our tests it moved some heavy elements' by next to nothing, and Bi's in Bi₂Se₃ by over half.", "The line was fitted to shifts from −1.47 to +2.45 mm/s, so one outside that range may be further off."], "caution": "Some of these results are doubtful; see the notes after them.", "values": {"sites": {"Au1": {"isomer_shift_mm_per_s": null, "quadrupole_splitting_mm_per_s": 0.03}, "Au2": {"isomer_shift_mm_per_s": null, "quadrupole_splitting_mm_per_s": 1.02, "Vzz_1e21_V_per_m2": 9.63, "asymmetry": 0, "Vzz_axis": "along c"}}}, "structure": {"cell": {"a": 5.538, "c": 15.486}, "sites": [["Sr", "8g", 0, 0.5, 0.129], ["Au", "2a", 0, 0, 0], ["Au", "4e", 0, 0, 0.2452], ["Bi", "2b", 0, 0, 0.5]], "relaxed_in": "r²SCAN", "starting_structure": "a calculated one from the Alexandria database"}, "ground_state": {"method": "r²SCAN", "program": "dft", "energy_above_hull_meV_per_atom": 80, "magnetic_order": "none"}, "notes_on_the_results": {"notes": ["The parameters are for atoms at rest. Velocities are for the γ ray of 77.3 keV. The splitting has the sign of eQVzz, for the ground level's tabulated quadrupole moment Q of +547 mb (Stone, IAEA, INDC(NDS)-0833, 2021). A site's number counts its element's sites in the structure's order.", "At Au1 the isomer shift comes out as +7.14 mm/s.", "At Au1, a coarser mesh of k-points changes the quadrupole splitting by 0.01 mm/s.", "So its gradient, in 10²¹ V/m², isn't given as a value: Vzz = +0.30 along c (towards a neighbouring Au) and η = 0.", "At Au2 the isomer shift comes out as +6.62 mm/s.", "By Löwdin's projections in the DFT code, Au1's d orbitals hold 9.77 electrons, and dxy + dx²−y² − (dxz + dyz)/2 − dz² is +0.01, with z along the axis of Vzz; Au2's d orbitals hold 9.72 electrons, and dxy + dx²−y² − (dxz + dyz)/2 − dz² is −0.01, with z along the axis of Vzz. These counts move charge from anions to cations, so they compare only between sites with like neighbours, and to about 0.03 electron. A positive imbalance makes Vzz more positive, but uneven p orbitals, which aren't counted, often outweigh it.", "The isomer shift is against a source in Pt, from the density at the nucleus by a straight line that is fitted to the measured shifts of 12 sites. It misses those by nearly a fifth of their range, so the shift isn't given as a value."]}, "run_times": {"this_property": ["r²SCAN single point with electric field gradients (8 atoms, 1,728 k-points): 1.8 min on 4 vCPUs (Intel Xeon).", "r²SCAN single point with electric field gradients on a coarser k-mesh as a check (8 atoms, 864 k-points): 29 s on 4 vCPUs (Intel Xeon).", "r²SCAN single point (8 atoms, 392 k-points): 22 s on 4 vCPUs (AMD EPYC).", "Together these used 10 vCPU-minutes."]}}